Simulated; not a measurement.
{"formula": "Ba11In6O3", "space_group": "I4/mcm", "property": "vacancy", "of": {"defect": "O vacancy", "site": ["O", "8e", 0.25, 0.25, 0.25], "charge": 0}, "method": {"name": "r²SCAN supercell, relaxed in a fixed cell", "program": "dft", "known_error": "In 25 pure metals the vacancy's energy was 0.3 eV from the measured one on average and up to 1.1 eV off, and O's in twelve oxides 0.8 eV and up to 1.9; no alloy or metallic compound was checked, and of magnetic compounds only two oxides, whose O vacancies were 0.3 and 0.9 eV too high."}, "notes": ["It is in a supercell of 80 atoms that repeats every 11.2 Å.", "Its cell was run without spin, so no moment was looked for.", "In the compound the chemical potential of O is at most its element's, and wherever it is lower, the vacancy costs less by as much.", "An element's sites are numbered in the order in which the structure lists them."], "structure": {"cell": {"a": 15.482, "c": 11.21}, "sites": [["Ba", "4c", 0, 0, 0], ["Ba", "8h", 0.2305, 0.7305, 0], ["Ba", "16i", 0.1261, 0.1261, 0.25], ["Ba", "16l", 0.1256, 0.6256, 0.2971], ["In", "8h", 0.0656, 0.5656, 0], ["In", "16k", 0.0008, 0.7571, 0], ["O", "4a", 0, 0, 0.25], ["O", "8e", 0.25, 0.25, 0.25]], "relaxed_in": "r²SCAN", "starting_structure": "a calculated one from the Materials Project"}, "values": {"formation_energy_with_its_atom_put_in_its_element_eV": 5.94, "the_same_with_no_atom_moved_eV": 6.45, "element_as": "O₂ molecules", "change_of_net_moment_muB": null}, "ground_state": {"method": "r²SCAN", "program": "dft", "energy_above_hull_meV_per_atom": 0, "magnetic_order": "none"}, "notes_on_the_results": {"notes": ["Of the sites that DFT relaxed, the cheapest is O2.", "Relaxing moves the nearest atoms: 6 Ba by 0.18 to 0.28 Å outwards.", "A learned potential (PET-OMat) gave DFT its first guesses, and found no other low minimum by pushing the atoms around this vacancy. Also relaxed: O1, 0.14 eV higher (its largest move is Ba's 0.22 Å)."]}, "run_times": {"this_property": ["The learned potential PET-OMat, relaxations of a supercell with a vacancy (79 atoms, 2 defect positions): 30 s on 16 vCPUs (AMD EPYC).", "r²SCAN relaxation in a fixed cell, 3 runs (8 k-points, 4 steps): from 67 s to 75 s (both of those: 79 atoms) on 16 vCPUs (AMD EPYC), summing to 3.6 min.", "r²SCAN single point, 6 runs: from 29 s (40 atoms, 16 k-points) to 2.7 min (79 atoms, 54 k-points) on 16 vCPUs (AMD EPYC), summing to 8.2 min.", "Together these used 3.3 vCPU-hours.", "Its runs, timed or not, include those on the perfect crystal, but not any shared ones behind its element's energy."]}}